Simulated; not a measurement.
{"formula": "CoBr3", "space_group": "C2/m", "property": "plasma frequency and Fermi velocity", "method": {"name": "r²SCAN+U+rVV10 (U = 2.3 eV on Co)", "program": "The DFT code and BoltzTraP2 26.3.1", "known_error": "In our tests on 28 metals, its plasma frequencies missed the measured ones by 13% in the median and were mostly too high, most of all in the magnets Fe and FeSn, at 1.7 and 2.6 times the measured."}, "notes": ["BoltzTraP2 interpolated the bands from 4411 irreducible k-points. The sums over the Fermi surface are at 300 K, without spin–orbit coupling. The plasma frequency is Drude's, unscreened. All electrons are taken to have one mean free path λ, which isn't calculated. Correlations that make electrons heavier are left out.", "These figures depend on the U, and this method can leave a real Mott insulator metallic.", "These are the figures of the magnetic order that is given, and can change much with that order.", "The remaining notes are on the crystal's structure and ground state.", "r²SCAN+U+rVV10 can choose the wrong magnetic order, or give one to a crystal that really has none."], "caution": "The crystal's structure or ground state is in some doubt; see the notes after the results.", "values": {"plasma_frequency_eV": 1.6, "rms_fermi_velocity_1e5_m_per_s": 1.74, "resistivity_times_mean_free_path_1e-16_ohm_m2": 35.9, "lowest_plasma_frequency_eV": 1.31, "highest_plasma_frequency_eV": 1.88, "resistivity_times_mean_free_path_along_best_axis_1e-16_ohm_m2": 27.9, "resistivity_times_mean_free_path_along_worst_axis_1e-16_ohm_m2": 50.0, "spin_polarisation_of_current_percent": 100}, "structure": {"cell": {"a": 6.241, "b": 11.03, "c": 6.319, "beta": 110.23}, "sites": [["Co", "4g", 0, 0.1656, 0], ["Br", "4i", 0.2263, 0, 0.2527], ["Br", "8j", 0.2456, 0.1748, 0.7574]], "relaxed_in": "r²SCAN+U+rVV10 (U = 2.3 eV on Co)", "starting_structure": "a calculated one from the Open Quantum Materials Database"}, "ground_state": {"method": "r²SCAN+U+rVV10", "program": "dft", "energy_above_hull_meV_per_atom": 151, "magnetic_order": "ferromagnetic", "kind_of_order_is_decided_in_this_method": false}, "notes_on_the_results": {"notes": ["The plasma frequency is 1.88 eV at 19° from the normal to the ab plane, 1.58 at 19° from a and 1.31 along b, with a root mean square of 1.60.", "The resistivity times λ is 27.9 × 10⁻¹⁶ Ω m² at 19° from the normal to the ab plane, 36.1 at 19° from a and 50.0 along b, with a harmonic mean of 35.9.", "The mean plasma frequency is 1.60 eV for the majority spin and 0.04 eV for the minority spin, which add in squares. In these sums the two spins have 0.83 and 0.00 states per eV and atom. With one relaxation time, the current's spin polarisation is 100%, in favour of the majority spin.", "The remaining notes are on the crystal's structure and ground state.", "The crystal's relaxation began in space group P-1 with 8 atoms in the primitive cell, and ended within 0.03 Å of the higher symmetry of space group C2/m.", "The magnetic order is undecided, since the lowest states are too close to rank with confidence.", "The crystal comes out as a metal with its U, which suits insulators: a U favours moments, and an order of charges or orbitals that would open a gap can be missed."]}, "run_times": {"this_property": ["r²SCAN+U+rVV10 single point with band energies, 15 runs (8 atoms, 504 k-points, spin-polarised): from 24 s (bands at 197 k-points) to 1.8 min (bands at 630 k-points) on 16 vCPUs, summing to 14 min.", "BoltzTraP2, band interpolation and Boltzmann transport, 3 runs (8 atoms, 10 bands): from 5 s (197 irreducible k-points) to 18 s (1,561 irreducible k-points) on 4 vCPUs (AMD EPYC), summing to 30 s.", "BoltzTraP2, band interpolation and Boltzmann transport (8 atoms, 10 bands, 4,411 irreducible k-points): 34 s on 32 vCPUs (AMD EPYC).", "Together these used 3.9 vCPU-hours."]}}